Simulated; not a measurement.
{"subject": "InP with Ge on 1.56% of the P sites (3.1×10²⁰ cm⁻³)", "series": ["Dopants on 1.56% of the P sites of InP (3.1×10²⁰ cm⁻³)", "Ge on P in InP"], "host": {"name": "InP", "space_group": "F-43m", "conventional_vectors_ang": {"a": [5.886, 0.0, 0.0], "b": [0.0, 5.886, 0.0], "c": [0.0, 0.0, 5.886]}, "about": "Its lattice was relaxed beforehand in our DFT code, with r²SCAN+rVV10.", "conduction_edge_at": "Γ", "valence_edge_at": "Γ"}, "cell": {"about": "One neutral dopant in a periodic cell with the undoped lattice, so the dopants form an ordered array, all of them substitutional, with no pairs, clusters or compensating defects. It doesn't show whether so much can be dissolved, or how much of it would be active in a real sample. In particular, one neutral dopant can't form a negative DX centre by taking another's electron.", "formula": "In64P63Ge", "nearest_dopants_apart_ang": 16.6, "vectors_ang": [[0.0, 11.771, 11.771], [11.771, 0.0, 11.771], [11.771, 11.771, 0.0]]}, "structure": {"method": "r²SCAN in VASP 6.6.1 (our patched build), on a k-mesh of 3×3×3, through Γ, with our own optimiser. PBEsol first relaxed 6 starts with no symmetry in a cell of 64 atoms: the dopant on its site, with its neighbours moved out or in, with a bond broken in either of two ways, and shaken. r²SCAN then relaxed the lowest few there, each with the symmetry that it nearly had, and the best once more with no symmetry and a bond stretched. The lowest, and up to three others that might be lower at this concentration, were then relaxed in this cell. A form with less symmetry is taken only if it's lower by about 0.03 eV. In r²SCAN, a dopant whose valence differs from the replaced atom's began with a moment, and unless one is given lost it, or was lower without it. A hybrid's own relaxation, which wasn't run, might trap a carrier that this leaves free.", "site": "P site, beside 4 In", "point_group": "-43m", "keeps_the_site's_symmetry": true, "dopant's_move_ang": 0.0, "bonds_ang": ["In 2.571", "In 2.571", "In 2.571", "In 2.571"], "the_replaced_atom's_bonds_ang": ["In 2.549", "In 2.549", "In 2.549", "In 2.549"], "atoms_near_the_dopant_ang": ["Ge 0.000 0.000 0.000", "In -1.484 1.484 1.484", "In 1.484 -1.484 1.484", "In -1.484 -1.484 -1.484", "In 1.484 1.484 -1.484", "P 2.959 2.959 -0.008", "P -2.959 -2.959 -0.008", "P 2.959 -0.008 2.959", "P 0.008 -2.959 2.959", "P -2.959 -0.008 -2.959", "P 0.008 2.959 -2.959", "P -0.008 2.959 2.959", "P -2.959 0.008 2.959", "P -2.959 2.959 0.008", "P -0.008 -2.959 -2.959", "P 2.959 0.008 -2.959", "P 2.959 -2.959 0.008"]}, "lattice_strain": {"method": "r²SCAN in VASP 6.6.1 (our patched build): the doped cell's stress, less the undoped cell's and corrected for the plane waves' cutoff and the forces left on its atoms, over the host's stiffness. This is the strain that would free the cell, to first order, averaged over the dopant's orientations. It includes the free carriers' own effect. The bands below are at the undoped lattice, and the gap's further change is the undoped host's under this strain, in r²SCAN.", "known_error": "Against measured lattices, for 17 dopants in Si, Ge, diamond, GaAs, GaSb and two oxides, the median error in the strain over the dopants' density was 0.25 Å³, or 9%, with every sign right, which passed our check. In those oxides, Nb's in SrTiO₃ was 1% too large, and Sn's in In₂O₃ 37% too small. It has no layered host.", "mean_linear_strain_percent": 0.066, "linear_strain_over_the_dopants'_density_ang3": 2.15, "gap's_further_change_eV": -0.012}, "bands": {"method": "Each method is a self-consistent run in VASP 6.6.1 (our patched build) on the structure above, with a Gaussian smearing of 0.08 eV and no spin–orbit coupling. Our own script unfolds its orbitals by projecting them on the host's Bloch states. A doped cell's band edge is where most of the weight of the host's edge state has gone, so the dopant's own states may lie in the gap beyond it. Where the dopant splits degenerate states, an edge or valley is the mean of those that fold onto one k-point of the cell. Changes are from the same cell with no dopant, and an edge's own shift is against the mean potential at the cores of the host's atoms beyond the dopant's neighbours. A share on an atom is that of the weight within all the atoms' spheres. Carriers count as free where over half of their orbital (or 35%, if that gives a whole number of them) lies on the host's few states nearest the edge, or nearly all on its nearest dozen, and the edge itself holds some. Two filled orbitals that share one such state evenly count as one. The plane waves reach 430 eV, with the PAW files Ge_d_GW, In_d_GW and P_GW. Levels are from the doped cell's valence edge, and their ranges are over the k-points that were run. The dopant's own are the states with over a quarter of their weight on it, within the energies that were looked at. For these levels, an edge that isn't well defined is taken as the undoped cell's, aligned by the potential at the cores, or, in a cell with no free carriers or partly filled band, as its lowest empty level, if that is higher.", "known_error": "Which of a dopant's carriers are bound, and its own levels, weren't checked against measurements, and one dopant in a cell can't be a mixture of charge states. Mo on 6.25% of In₂O₃'s In sites has no free electrons here in HSE06, though measured Mo-doped films have 2 to 5×10²⁰ cm⁻³. In our tests on F in ZnO and Al in Si, a cutoff of 620 eV with finer grids moved the meta-GGAs' change of gap, Fermi level and mass by at most 1%. For Al in 54 atoms of Si, a finer k-mesh moved HSE06's by 3%, 1% and under 1%. The array's shape matters. For 147 dopants in two shapes of cell, scaled to one concentration, r²SCAN's change of gap differed by a median of 0.012 eV (28% of it), and for one in ten by over 0.04 eV, or more than its own size. ", "r²SCAN, a meta-GGA": {"k_mesh": "3×3×3, through Γ", "spin": "It was started with a moment, and lost it.", "outcome": "The dopant mixes so strongly with the host's valence band that its holes are neither clearly free nor clearly bound, so they are given no number, Fermi level or mass.", "conduction_edge": {"shift_eV": 0.033, "weight_kept_percent": 99, "on_the_dopant_percent": 0.5}, "valence_edge": {"note": "It isn't well defined, since the dopant spreads its weight over levels that lie well apart.", "split_between": [{"shift_eV": -0.241, "weight_percent": 23}, {"shift_eV": 0.131, "weight_percent": 76}]}, "valence_band_at_the_level_that_one_hole_for_each_dopant_would_reach": {"slope_over_the_undoped_band's": 0.86, "at_each_pair_of_k_points": [0.87, 0.86, 0.86, 0.86], "with_only_the_seven_nearest_put_down_to_the_array": 0.84, "with_the_array's_own_slowing": 0.69, "weight_kept_percent": 66, "on_the_dopant_percent": 11.0, "mostly_in_its_shell": "p", "on_the_replaced_atom_when_undoped_percent": 1.2}, "notes": ["It may also have a state with a moment, as another method does. Their energies weren't compared."]}, "TASK, a meta-GGA made for band gaps": {"k_mesh": "3×3×3, through Γ", "spin": "It was started with a moment, and lost it.", "outcome": "The dopant mixes so strongly with the host's valence band that its holes are neither clearly free nor clearly bound, so they are given no number, Fermi level or mass.", "conduction_edge": {"shift_eV": 0.031, "weight_kept_percent": 99, "on_the_dopant_percent": 0.5}, "valence_edge": {"note": "It isn't well defined, since the dopant spreads its weight over levels that lie well apart.", "split_between": [{"shift_eV": -0.248, "weight_percent": 25}, {"shift_eV": 0.148, "weight_percent": 74}]}, "valence_band_at_the_level_that_one_hole_for_each_dopant_would_reach": {"slope_over_the_undoped_band's": 0.84, "at_each_pair_of_k_points": [0.85, 0.84, 0.84, 0.84], "with_only_the_seven_nearest_put_down_to_the_array": 0.82, "with_the_array's_own_slowing": 0.67, "weight_kept_percent": 63, "on_the_dopant_percent": 12.0, "mostly_in_its_shell": "p", "on_the_replaced_atom_when_undoped_percent": 1.2}, "impurity_bands_in_the_gap": [{"mean_eV": 0.05, "range_eV": [0.0, 0.14], "filled_percent": 72, "on_the_dopant_percent": 13, "on_its_neighbours_percent": 12, "can_hold_electrons": 2}], "energies_looked_at_eV": [-1.1, 3.9], "notes": ["It may also have a state with a moment, as another method does. Their energies weren't compared."]}, "LAK, a meta-GGA made for gaps and bonding": {"k_mesh": "3×3×3, through Γ", "spin": "It was started with a moment, and the array's moments are all parallel. An edge's level is the two spins' mean.", "outcome": "The dopant mixes so strongly with the host's valence band that its holes are neither clearly free nor clearly bound, so they are given no number, Fermi level or mass.", "conduction_edge": {"shift_eV": 0.031, "weight_kept_percent": 99, "on_the_dopant_percent": 0.5, "minority_spin_over_majority_eV": 0.001}, "valence_edge": {"note": "It isn't well defined, since the dopant spreads its weight over levels that lie well apart.", "split_in_the_minority_spin_between": [{"shift_eV": -0.2, "weight_percent": 32}, {"shift_eV": 0.161, "weight_percent": 67}]}, "valence_band_at_the_level_that_one_hole_for_each_dopant_would_reach": {"slope_over_the_undoped_band's": 0.81, "at_each_pair_of_k_points": [0.82, 0.8, 0.8, 0.81], "with_only_the_seven_nearest_put_down_to_the_array": 0.79, "with_the_array's_own_slowing": 0.61, "weight_kept_percent": 57, "on_the_dopant_percent": 13.0, "mostly_in_its_shell": "p", "on_the_replaced_atom_when_undoped_percent": 1.2}, "impurity_bands_in_the_gap": [{"spin": "majority", "mean_eV": 0.07, "range_eV": [0.03, 0.15], "filled_percent": 75, "on_the_dopant_percent": 14, "on_its_neighbours_percent": 14, "can_hold_electrons": 1}, {"spin": "minority", "mean_eV": 0.08, "range_eV": [0.04, 0.16], "filled_percent": 67, "on_the_dopant_percent": 14, "on_its_neighbours_percent": 14, "can_hold_electrons": 1}], "energies_looked_at_eV": [-1.0, 3.7]}, "no_result": {"HSE06": "It wasn't run in this cell."}}, "run_times": ["PBEsol relaxation of a doped cell in VASP, 6 runs (64 atoms): 118 to 1,110 s each on 16 vCPUs (AMD EPYC, Intel Xeon).", "r²SCAN relaxation of a doped cell in VASP, 5 runs (64 to 128 atoms): 450 to 5,427 s each on 32 vCPUs (AMD EPYC, Intel Xeon).", "r²SCAN bands of the doped cell in VASP, 2 runs (128 atoms): 4,454 to 9,564 s each on 32 vCPUs (Intel Xeon).", "r²SCAN bands of the undoped cell in VASP (128 atoms): 4,371 s on 32 vCPUs (AMD EPYC).", "r²SCAN bands of the undoped cell with carriers in a uniform background in VASP (128 atoms): 4,611 s on 32 vCPUs (AMD EPYC).", "TASK bands of the doped cell in VASP (128 atoms): 7,094 s on 32 vCPUs (AMD EPYC).", "TASK bands of the undoped cell in VASP (128 atoms): 10,309 s on 32 vCPUs (Intel Xeon).", "TASK bands of the undoped cell with carriers in a uniform background in VASP (128 atoms): 6,362 s on 32 vCPUs (AMD EPYC).", "LAK bands of the doped cell in VASP (128 atoms): 12,262 s on 32 vCPUs (AMD EPYC).", "LAK bands of the undoped cell in VASP (128 atoms): 5,151 s on 32 vCPUs (AMD EPYC).", "LAK bands of the undoped cell with carriers in a uniform background in VASP (128 atoms): 6,983 s on 32 vCPUs (AMD EPYC).", "r²SCAN stress of the doped cell in VASP (128 atoms): 17,560 s on 32 vCPUs (AMD EPYC).", "r²SCAN stress of the undoped cell in VASP (128 atoms): 6,086 s on 32 vCPUs (AMD EPYC)."]}